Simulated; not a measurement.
{"material": "amorphous LaAlO₃", "defect": "Si in place of O", "method": "These results are calculated by density functional theory, in the hybrid HSE06 unless a key names another functional. The film is modelled by 6 periodic cells, with no surface, which were chosen from 8 for a low energy and a wide gap. First the learned potential PET-MAD-S 1.6 quenched them from the melt at about 60 K/ps, with springs to keep hot anions from pairing. r²SCAN then aged each by keeping whichever of over 100 local disturbances lowered it, and r²SCAN+rVV10 relaxed it to zero stress. Plain r²SCAN then relaxed its atoms once more. Each site is a random O atom of a cell. The film only relaxes about the defect, and isn't melted or annealed with it, so an impurity that was there during growth may be bonded otherwise. Our plane-wave PAW DFT code relaxed each charge at fixed volume and spin, first in r²SCAN (500 eV) from distorted starts and from the neighbouring charges' structures, and then in HSE06 (450 eV) from the best of those, at the k-point (¼, ¼, ¼), with Γ too for the band edges. Spin–orbit coupling and zero-point motion are left out. Charged cells have Kumagai and Oba's correction, and vertical levels that of Gake et al., both in our own code, with the film's dielectric constants from perturbation theory in r²SCAN, at Γ in one to three of its cells.", "known_error": "In our tests, mostly on vacancies, H and main-group guests in oxides and nitrides, a site's thermodynamic level in HSE06 moved by 0.05 eV in VASP at the same structures (root mean square), by 0.2 in a cell four times as large, and by 0.2 with 60% more starts, which moved a mean of six sites by 0.1. Most hardly moved, and a few by 1 eV or more. Those starts moved HSE06's vertical levels by 0.4 eV, and formation energies in both HSE06 and r²SCAN by 0.2, apart from two sites in Si₃N₄. Where we compared them, HSE06's gaps of such cells lay from about 1.5 eV under measured ones (SiO₂ and AlN) to about 1 over (Nb₂O₅), so whether a level near an edge is in a real film's gap isn't settled.", "check_against_measurements": "In HSE06, eleven vertical levels in amorphous oxides were 0.9 eV from measured absorption, photoemission and detrapping energies (root mean square), which misses our bar of 0.6, though an absorption also has the attraction that these leave out. The error in a change was 1.2 eV, against 2.1 for predicting none. HSE06's thermodynamic levels in two silicate glasses failed against redox potentials in melts: under 80% of pairs were in order, and changes were worse than predicting none. A melt compensates each charge and these cells don't, and the errors follow the defect's charge, by about 1 eV for each unit.", "definitions": "A level is the Fermi level at which two relaxed charges are equal in energy, whatever barrier lies between them. A vertical level keeps the atoms of its first charge, and has no attraction between electron and hole. Each method's edges are its own highest filled and lowest empty levels of the same cell with nothing added. They can be tail states, and they and the film's own traps can lie on the miscoordinated atoms that a fast quench leaves. U is the level at which a charge gains an electron less that at which it loses one. It is given only at sites where every carrier is on or beside the defect, so its mean needn't be the difference of the mean levels. A carrier counts as spread if under about half of it lies in a sphere of 15 atoms' volume. So small a cell can't hold a shallow, hydrogen-like state. A state with no unpaired electron is spin-restricted. Each method has its own state of each charge, which is the lowest that it found, except that one with a spread carrier has to be 0.7 eV lower to count, and one with a carrier trapped elsewhere 0.5 eV. Charges that weren't tried can be lower, as the film itself can trap further carriers. A bond is any contact within 0.45 Å of the covalent radii's sum that no third atom bridges at over 80°. Formation energies have the Fermi level at the method's own valence edge, and exchange atoms with Si and O₂ molecules. They leave out what the glass itself gained, where undoing the defect shows a gain. An atom's spin or share is that in its Voronoi cell.", "charges_tried": ["+2", "+1", "0", "−1", "−2"], "site": "3 of 6", "place_angstrom": [9.46, 4.92, 3.2], "bonds_of_the_O_that_was_there_in_r2scan": "Al at 1.74, La at 2.33, La at 2.41 Å", "the_host_cells_atoms_by_number_of_bonds_in_r2scan": {"Al": {"4": 19, "5": 2}, "La": {"6": 5, "7": 14, "8": 1, "9": 1}, "O": {"3": 23, "4": 38, "5": 2}}, "structure_before_relaxing_made_from_the_r2scan_host": {"lattice_angstrom": [[11.332, 0.289, -0.009], [0.288, 11.696, -0.043], [-0.014, -0.048, 11.391]], "positions_angstrom": {"Al1": [4.22, 6.89, 7.41], "Al2": [6.36, 9.76, 7.39], "Al3": [9.14, 10.61, 2.64], "Al4": [6.61, 5.69, 11.42], "Al5": [6.02, 2.15, 4.17], "Al6": [5.39, 3.03, 1.18], "Al7": [9.27, 9.07, 5.25], "Al8": [6.73, 0.78, 8.24], "Al9": [10.69, 9.24, 0.41], "Al10": [2.46, 10.74, 2.76], "Al11": [7.41, 11.11, 5.25], "Al12": [1.83, 2.21, 9.28], "Al13": [9.64, 5.77, 4.71], "Al14": [2.27, 3.76, 0.57], "Al15": [2.52, 9.67, 0.08], "Al16": [8.37, 2.14, 6.21], "Al17": [7.69, 10.4, 10.29], "Al18": [0.33, 8.42, 3.4], "Al19": [1.83, 5.72, 2.81], "Al20": [10.42, 1.6, 8.35], "Al21": [4.08, 7.48, 1.73], "La22": [7.16, 7.53, 2.71], "La23": [0.74, 7.24, 6.71], "La24": [10.28, 5.28, 1.05], "La25": [4.07, 8.84, 4.82], "La26": [1.41, 10.44, 8.62], "La27": [11.18, 1.09, 0.65], "La28": [5.16, 8.24, 10.09], "La29": [1.58, 6.44, 10.12], "La30": [5.7, 11.02, 2.06], "La31": [7.32, 6.85, 6.57], "La32": [8.86, 7.44, 9.9], "La33": [4.57, 4.0, 8.62], "La34": [3.71, 0.55, 6.22], "La35": [1.33, 3.65, 6.16], "La36": [4.19, 0.34, 10.24], "La37": [10.05, 4.83, 7.87], "La38": [11.36, 0.13, 5.2], "La39": [4.44, 5.01, 4.81], "La40": [2.5, 2.06, 3.14], "La41": [8.19, 2.7, 10.36], "La42": [8.75, 2.63, 3.09], "O43": [0.9, 5.41, 8.15], "O44": [11.14, 5.66, 5.6], "O45": [5.4, 5.62, 7.05], "O46": [6.68, 6.4, 9.81], "O47": [0.99, 8.23, 8.74], "O48": [1.59, 5.32, 1.06], "O49": [2.4, 3.65, 10.2], "O50": [7.17, 2.9, 5.22], "O51": [5.68, 11.31, 8.11], "O52": [2.44, 10.52, 6.48], "O53": [1.12, 2.66, 1.25], "O54": [5.78, 10.42, 5.69], "O55": [2.11, 4.34, 3.9], "O56": [7.66, 9.73, 2.36], "O57": [4.38, 2.38, 4.61], "O58": [1.89, 9.23, 3.41], "O59": [7.91, 9.44, 6.34], "O60": [3.21, 10.84, 1.17], "O61": [9.77, 1.91, 5.15], "O62": [5.22, 8.37, 7.45], "O63": [3.37, 9.92, 9.95], "O64": [4.96, 8.77, 2.56], "O65": [3.75, 3.53, 1.46], "O66": [8.91, 7.47, 4.58], "O67": [0.89, 0.22, 2.89], "O68": [9.0, 2.55, 7.82], "O69": [10.5, 9.46, 2.22], "O70": [1.67, 1.52, 5.32], "O71": [3.71, 6.55, 9.04], "O72": [6.22, 3.98, 11.37], "O73": [3.38, 6.54, 3.02], "O74": [3.4, 4.09, 6.66], "O75": [10.83, 7.5, 11.33], "O76": [9.23, 0.47, 2.06], "O77": [9.17, 9.74, -0.37], "O78": [10.13, 1.41, 10.04], "O79": [1.7, 0.75, 10.23], "O80": [11.07, 11.86, 7.42], "O81": [11.04, 9.12, 5.07], "O82": [8.59, 5.1, 5.97], "O83": [5.89, 6.99, 4.61], "O84": [8.08, 6.33, 0.85], "O85": [9.42, 4.93, 10.08], "O86": [7.49, 0.6, 6.64], "O87": [9.46, 3.07, 0.93], "O88": [0.76, 9.86, 11.37], "O89": [0.43, 2.48, 8.23], "O90": [7.25, 9.23, 8.97], "O91": [6.58, 0.5, 3.95], "O92": [6.18, 2.37, 8.69], "O93": [3.1, 7.04, 6.08], "O94": [3.8, 11.29, 3.76], "O95": [7.56, 0.32, 9.71], "O96": [3.06, 8.03, 0.41], "O97": [5.42, 6.73, 0.87], "O98": [9.02, 10.65, 4.44], "O99": [5.25, 1.35, 0.69], "O100": [0.45, 6.73, 3.13], "O101": [3.29, 1.79, 8.36], "O102": [9.52, 7.13, 7.76], "O103": [6.15, 10.3, -0.23], "O104": [6.32, 3.06, 2.68], "Si105": [9.46, 4.92, 3.2]}}, "gap_in_hse06_ev": 5.32, "gap_in_r2scan_ev": 4.25, "levels": [{"charges": "+2/+1", "above_valence_edge_in_hse06_ev": 3.98, "below_conduction_edge_in_hse06_ev": 1.34, "above_valence_edge_in_r2scan_ev": 3.17}, {"charges": "+1/0", "above_valence_edge_in_hse06_ev": 4.15, "below_conduction_edge_in_hse06_ev": 1.17, "above_valence_edge_in_r2scan_ev": 3.33}, {"charges": "0/−1", "above_valence_edge_in_hse06_ev": 4.41, "below_conduction_edge_in_hse06_ev": 0.91, "above_valence_edge_in_r2scan_ev": 3.55}, {"charges": "−1/−2", "above_valence_edge_in_hse06_ev": 4.27, "below_conduction_edge_in_hse06_ev": 1.05, "above_valence_edge_in_r2scan_ev": 3.49}, {"charges": "0/−2", "above_valence_edge_in_hse06_ev": 4.34, "below_conduction_edge_in_hse06_ev": 0.98, "above_valence_edge_in_r2scan_ev": 3.52}], "vertical_levels": [{"from_charge": "+2", "to_charge": "+1", "above_valence_edge_in_hse06_ev": 4.94, "below_conduction_edge_in_hse06_ev": 0.38}, {"from_charge": "+1", "to_charge": "+2", "above_valence_edge_in_hse06_ev": 3.03, "below_conduction_edge_in_hse06_ev": 2.29}, {"from_charge": "0", "to_charge": "+1", "above_valence_edge_in_hse06_ev": 2.56, "below_conduction_edge_in_hse06_ev": 2.76}, {"from_charge": "0", "to_charge": "−1", "above_valence_edge_in_hse06_ev": 5.78, "below_conduction_edge_in_hse06_ev": -0.45, "notes_on_hse06": ["Here it lies within the conduction band."]}, {"from_charge": "−1", "to_charge": "0", "above_valence_edge_in_hse06_ev": 2.48, "below_conduction_edge_in_hse06_ev": 2.85}, {"from_charge": "−1", "to_charge": "−2", "above_valence_edge_in_hse06_ev": 5.09, "below_conduction_edge_in_hse06_ev": 0.23}, {"from_charge": "−2", "to_charge": "−1", "above_valence_edge_in_hse06_ev": 3.43, "below_conduction_edge_in_hse06_ev": 1.9}], "u_by_charge_in_hse06_ev": {"+1": 0.17, "0": 0.26, "−1": -0.14}, "states_in_hse06": [{"charge": "+2", "unpaired_electrons": 0, "carriers": "on or beside the defect", "lowest_of_the_charges_tried_at_fermi_levels": "below 3.98 eV", "formation_energy_in_r2scan_ev": 1.66, "correction_included_in_hse06_ev": 0.57, "bonds_of_the_added_Si": "O at 1.64, O at 1.75, La at 3.41, La at 3.50 Å", "new_bonds_between_anions": ["O50–Si105 at 1.74 Å", "O82–Si105 at 1.64 Å"], "other_minima": [{"uncorrected_energy_over_this_in_hse06_ev": 1.04, "unpaired_electrons": 2, "carriers": "some trapped elsewhere in the film"}], "unpaired_electrons_tried_in_either_method": [0, 2], "starts": {"HSE06": 2, "r²SCAN": 16}, "largest_force_ev_per_angstrom": 0.044, "relaxed_positions_of_atoms_that_moved_over_0.15_angstrom": {"Al3": [9.1, 10.41, 2.53], "Al5": [6.12, 2.18, 4.03], "Al13": [10.08, 6.08, 4.31], "Al16": [8.6, 2.02, 6.16], "La22": [7.0, 7.47, 2.79], "La24": [10.19, 5.23, 0.89], "La27": [11.38, 1.01, 0.53], "La31": [7.26, 7.02, 6.6], "La38": [11.58, 0.09, 5.24], "La39": [4.36, 5.16, 4.85], "La42": [8.88, 2.08, 2.9], "O44": [11.02, 5.61, 5.68], "O48": [1.46, 5.25, 1.11], "O50": [7.5, 2.92, 4.98], "O53": [1.31, 2.52, 1.21], "O57": [4.55, 2.48, 4.61], "O61": [9.91, 1.77, 5.05], "O65": [3.81, 3.65, 1.55], "O68": [9.14, 2.51, 7.74], "O69": [10.48, 9.3, 2.17], "O73": [3.2, 6.58, 3.03], "O76": [9.22, 0.19, 1.78], "O82": [8.33, 4.94, 6.2], "O83": [5.73, 7.3, 4.74], "O84": [8.05, 6.2, 0.99], "O92": [6.33, 2.48, 8.61], "O99": [5.09, 1.34, 0.73], "O100": [0.22, 6.6, 3.32], "O104": [6.53, 2.9, 2.5], "Si105": [7.73, 4.63, 4.71]}}, {"charge": "+1", "unpaired_electrons": 1, "carriers": "on or beside the defect", "lowest_of_the_charges_tried_at_fermi_levels": "above 3.98 eV and below 4.15 eV", "formation_energy_in_r2scan_ev": 4.83, "correction_included_in_hse06_ev": 0.17, "bonds_of_the_added_Si": "O at 1.66, O at 1.77, La at 3.29, La at 3.60 Å", "new_bonds_between_anions": ["O50–Si105 at 1.77 Å", "O82–Si105 at 1.66 Å"], "shortest_new_or_shortened_unbridged_contacts_between_the_films_cations": ["Al13–La24 at 3.37 Å"], "atoms_with_most_spin": [{"atom": "Si105", "spin": 0.34}, {"atom": "Al13", "spin": 0.16, "from_the_added_atom_angstrom": 3.0, "bonds": "O at 1.76, O at 1.91, O at 2.01, La at 3.37 Å"}], "unpaired_electrons_tried_in_either_method": [1, 3], "starts": {"HSE06": 1, "r²SCAN": 17}, "largest_force_ev_per_angstrom": 0.012, "relaxed_positions_of_atoms_that_moved_over_0.15_angstrom": {"Al13": [10.13, 6.01, 4.15], "Al16": [8.55, 1.98, 6.21], "La24": [10.24, 5.24, 0.87], "La27": [11.33, 1.04, 0.57], "La38": [11.54, 0.11, 5.24], "La39": [4.38, 5.16, 4.86], "La42": [8.89, 2.3, 2.96], "O44": [10.98, 5.59, 5.64], "O50": [7.36, 2.82, 5.11], "O53": [1.27, 2.57, 1.21], "O61": [9.87, 1.8, 5.1], "O76": [9.23, 0.31, 1.9], "O82": [8.27, 4.87, 6.27], "O83": [5.76, 7.31, 4.72], "O100": [0.37, 6.71, 3.39], "O104": [6.49, 2.87, 2.55], "Si105": [7.61, 4.54, 4.78]}}, {"charge": "0", "unpaired_electrons": 0, "carriers": "on or beside the defect", "lowest_of_the_charges_tried_at_fermi_levels": "above 4.15 eV and below 4.34 eV", "formation_energy_in_r2scan_ev": 8.15, "bonds_of_the_added_Si": "O at 1.82, Al at 2.40, La at 2.96, La at 3.28, La at 3.56 Å", "new_bonds_between_anions": ["O82–Si105 at 1.82 Å"], "shortest_new_or_shortened_unbridged_contacts_between_the_films_cations": ["Al13–La24 at 3.57 Å"], "other_minima": [{"uncorrected_energy_over_this_in_hse06_ev": 0.18, "unpaired_electrons": 0}], "unpaired_electrons_tried_in_either_method": [0, 2], "starts": {"HSE06": 2, "r²SCAN": 19}, "largest_force_ev_per_angstrom": 0.044, "relaxed_positions_of_atoms_that_moved_over_0.15_angstrom": {"Al1": [4.38, 6.87, 7.38], "Al3": [9.14, 10.44, 2.56], "Al5": [5.8, 2.14, 4.21], "Al7": [9.38, 9.31, 5.31], "Al13": [10.29, 6.37, 4.29], "Al16": [8.27, 2.56, 6.15], "La23": [0.98, 7.34, 6.75], "La24": [10.17, 5.0, 1.0], "La31": [7.49, 6.66, 6.28], "La38": [11.2, 0.32, 5.2], "La40": [2.35, 2.08, 3.16], "La42": [8.42, 2.07, 2.93], "O44": [11.17, 5.89, 5.72], "O45": [5.56, 5.59, 7.02], "O46": [6.64, 6.39, 9.97], "O50": [6.73, 2.97, 5.38], "O53": [0.9, 2.72, 1.23], "O57": [4.16, 2.34, 4.62], "O59": [8.04, 9.6, 6.39], "O61": [9.51, 1.89, 5.02], "O65": [3.6, 3.37, 1.41], "O66": [9.15, 7.79, 4.54], "O76": [9.24, 0.21, 1.8], "O81": [11.16, 9.34, 5.13], "O82": [8.72, 4.46, 5.91], "O83": [5.8, 7.14, 4.64], "O84": [8.08, 6.14, 0.96], "O86": [7.48, 0.76, 6.59], "O87": [9.28, 2.91, 0.96], "O98": [9.04, 10.77, 4.36], "O100": [0.41, 6.77, 3.37], "O102": [9.23, 6.92, 7.81], "O104": [6.09, 2.95, 2.68], "Si105": [8.49, 4.78, 4.12]}}, {"charge": "−1", "unpaired_electrons": 1, "carriers": "on or beside the defect", "formation_energy_in_r2scan_ev": 11.7, "correction_included_in_hse06_ev": 0.01, "bonds_of_the_added_Si": "Al at 2.34, La at 2.90, La at 2.98, La at 2.98, La at 3.26 Å", "atoms_with_most_spin": [{"atom": "Si105", "spin": 0.56}], "unpaired_electrons_tried_in_either_method": [1], "starts": {"HSE06": 2, "r²SCAN": 24}, "largest_force_ev_per_angstrom": 0.022, "relaxed_positions_of_atoms_that_moved_over_0.15_angstrom": {"Al7": [9.38, 9.35, 5.34], "Al13": [10.2, 6.35, 4.27], "Al16": [8.35, 2.6, 6.26], "Al18": [0.35, 8.55, 3.5], "La24": [10.11, 5.1, 0.97], "La31": [7.54, 6.44, 6.23], "La36": [4.23, 0.33, 10.09], "La37": [10.05, 4.7, 8.04], "La38": [11.39, 0.3, 5.32], "La41": [8.18, 2.55, 10.43], "La42": [8.75, 2.14, 3.08], "O44": [11.02, 5.75, 5.69], "O48": [1.45, 5.29, 1.13], "O50": [7.23, 2.92, 4.92], "O52": [2.51, 10.68, 6.55], "O59": [8.06, 9.75, 6.42], "O61": [9.83, 2.07, 5.3], "O66": [9.12, 7.79, 4.62], "O68": [8.95, 2.38, 8.01], "O76": [9.26, 0.24, 1.81], "O81": [11.16, 9.34, 5.16], "O82": [8.31, 4.4, 6.65], "O83": [5.78, 7.11, 4.59], "O85": [9.31, 4.76, 10.18], "O86": [7.4, 0.86, 6.54], "O87": [9.52, 2.88, 0.98], "O98": [9.09, 10.82, 4.38], "O99": [5.03, 1.33, 0.55], "O100": [0.39, 6.77, 3.42], "O102": [9.34, 6.92, 7.77], "O104": [6.36, 2.69, 2.42], "Si105": [8.47, 5.0, 3.46]}}, {"charge": "−2", "unpaired_electrons": 0, "lowest_of_the_charges_tried_at_fermi_levels": "above 4.34 eV", "formation_energy_in_r2scan_ev": 15.19, "correction_included_in_hse06_ev": 0.23, "bonds_of_the_added_Si": "Al at 2.26, La at 2.84, La at 2.85, La at 2.90, La at 3.22 Å", "unpaired_electrons_tried_in_either_method": [0], "starts": {"HSE06": 1, "r²SCAN": 9}, "largest_force_ev_per_angstrom": 0.039, "relaxed_positions_of_atoms_that_moved_over_0.15_angstrom": {"Al7": [9.39, 9.35, 5.37], "Al13": [10.24, 6.34, 4.24], "Al16": [8.32, 2.59, 6.3], "Al18": [0.37, 8.57, 3.51], "La24": [10.09, 5.16, 0.97], "La25": [4.22, 8.84, 4.8], "La31": [7.6, 6.38, 6.15], "La37": [10.07, 4.69, 8.05], "La38": [11.36, 0.32, 5.33], "La41": [8.18, 2.56, 10.45], "La42": [8.72, 2.24, 3.12], "O46": [6.52, 6.36, 9.75], "O50": [7.14, 2.91, 5.01], "O52": [2.48, 10.71, 6.59], "O59": [8.06, 9.74, 6.44], "O61": [9.78, 2.06, 5.33], "O66": [9.17, 7.79, 4.66], "O68": [8.94, 2.35, 8.04], "O76": [9.29, 0.29, 1.88], "O78": [10.2, 1.28, 10.12], "O81": [11.18, 9.38, 5.17], "O82": [8.29, 4.37, 6.74], "O84": [8.04, 6.51, 0.58], "O85": [9.25, 4.75, 10.14], "O86": [7.41, 0.84, 6.57], "O87": [9.52, 2.89, 0.97], "O98": [9.09, 10.82, 4.41], "O99": [5.09, 1.34, 0.55], "O100": [0.45, 6.8, 3.45], "O102": [9.39, 6.92, 7.73], "O104": [6.34, 2.73, 2.48], "Si105": [8.58, 5.08, 3.37]}}]}